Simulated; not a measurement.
{"formula": "CsZnPdF6", "space_group": "Imma", "property": "relaxed structure and formation energy", "method": {"name": "r²SCAN", "program": "dft", "known_error": "On oxides and halides in our tests, it missed measured formation enthalpies by 0.07 eV per atom and volumes by 1% on average. Its competing phases and elements may have used any of our builds. Put on one zero, their energies agreed within 0.13 meV per atom in nine of ten, but about one magnetic run in fifty ended in another state."}, "notes": ["A learned potential took the relaxation's first steps, and DFT finished it. No distortion of lower symmetry was looked for, except any that an order of spins or orbitals brings, so the crystal may be unstable against one.", "The hull is built from a list of measured and predicted phases of these elements, in the same method. Most of those were relaxed by a learned potential and then loosely by DFT, which in a few left the potential's cell as it was.", "In our tests the cohesive energies of 22 transition metals missed by 0.4 eV per atom on average, and a compound carries its elements' errors in proportion.", "A label such as F1 counts that element's sites, in the structure's order.", "The formation energy is relative to bcc Cs, hcp Zn, fcc Pd (ferromagnetic in r²SCAN, unlike the real metal; the moments lower that metal by about 10 meV per Pd atom) and F₂ molecules.", "Our list of phases has no other structure of this formula, so none was compared.", "Its gap is called direct or indirect in the zone of the magnetic cell, which is twice as large as the crystal's primitive cell and folds its bands.", "r²SCAN can choose the wrong magnetic order, or give one to a crystal that really has none."], "caution": "Some of these results are doubtful; see the notes after them.", "values": {"formation_energy_eV_per_atom": -2.263, "energy_above_hull_meV_per_atom": 15, "cohesive_energy_eV_per_atom": 3.54, "band_gap_eV": 0.93, "gap_is_direct": false, "least_direct_gap_eV": 0.95, "density_g_per_cm3": 4.71, "volume_Å3_per_atom": 16.4, "magnetic_order": "antiferromagnetic", "kind_of_order_is_decided_in_this_method": true, "net_moment_μB_per_formula_unit": 0.0, "dimensions_of_bonding": 3, "is_polar": false, "nearest_neighbours_Å": {"Zn–F": 1.93, "Pd–F": 1.96, "Cs–F": 3.08}, "neighbours": {"Cs": "12 F at 3.08 to 3.62 Å [6 more F at 3.94 to 4.01 Å]", "Zn": "6 F (2 at 1.93 and 4 at 2.05 Å) [ZnF₆ octahedron, angles 85 to 95°]", "Pd": "6 F (4 at 1.96 and 2 at 2.15 Å) [PdF₆ octahedron, angles 86 to 94°]", "F1": "2 Zn at 1.93 Å (138° apart) and 1 Cs at 3.08 Å", "F2": "2 Pd at 2.15 Å (133° apart) and 3 Cs (1 at 3.16 and 2 at 3.62 Å)", "F3": "1 Pd at 1.96 Å, 1 Zn at 2.05 Å (Pd–F–Zn 136°) and 2 Cs at 3.26 and 3.60 Å"}, "shortest_distances_of_other_pairs_Å": {"Zn–Zn": 3.6, "Zn–Pd": 3.73, "Pd–Pd": 3.94}, "lowest_mixture_of_other_formulas": [{"formula": "Cs2PdF6", "space_group": "Fm-3m", "share_of_atoms": 0.5, "formation_energy_eV_per_atom": -2.358, "structure_is_from": "the Materials Project"}, {"formula": "ZnF2", "space_group": "P4_2/mnm", "share_of_atoms": 0.333, "formation_energy_eV_per_atom": -2.591, "structure_is_from": "the Materials Project"}, {"formula": "PdF2", "space_group": "Pa-3", "share_of_atoms": 0.167, "formation_energy_eV_per_atom": -1.412, "structure_is_from": "the Materials Project"}], "energy_above_that_mixture_meV_per_atom": 15}, "structure": {"cell": {"a": 7.207, "b": 7.887, "c": 10.389}, "sites": [["Cs", "4e", 0, 0.25, 0.6139], ["Zn", "4c", 0.25, 0.25, 0.25], ["Pd", "4a", 0, 0, 0], ["F", "4e", 0, 0.25, 0.3174], ["F", "4e", 0, 0.25, 0.9184], ["F", "16j", 0.1987, 0.0586, 0.1214]], "relaxed_in": "r²SCAN", "before_relaxation": {"source": "a calculated one from the Alexandria database", "space_group": "Imma", "cell": {"a": 7.302, "b": 8.126, "c": 10.5}, "sites": [["Cs", "4e", 0, 0.25, 0.6164], ["Zn", "4c", 0.25, 0.25, 0.25], ["Pd", "4a", 0, 0, 0], ["F", "4e", 0, 0.25, 0.3204], ["F", "4e", 0, 0.25, 0.9327], ["F", "16j", 0.1989, 0.0551, 0.1232]]}}, "notes_on_the_results": {"notes": ["Through its 6 F, Zn shares corners with 2 Zn (Zn–F–Zn 138°) and 4 Pd. Through its 6 F, Pd shares corners with 4 Zn and 2 Pd (Pd–F–Pd 133°). That count leaves out Cs.", "The PdF₂ in the mixture lies 2 meV per atom below its usual form, which is in space group P4_2/mnm (COD 2310524).", "Without a U, the gap in r²SCAN of a compound with moments on an open d shell can be several times too narrow."]}, "run_times": {"relaxation_and_ground_state": ["The learned potential PET-MAD, first guess at the structure, which DFT may not use (18 atoms): 21 s on 4 vCPUs (AMD EPYC).", "r²SCAN single point, 5 runs (18 atoms): from 21 s (4×4×4 k-mesh, light settings) to 43 s (72 k-points, spin-polarised, light settings) on 4 vCPUs (Intel Xeon), summing to 2.5 min.", "r²SCAN single point, 12 runs (spin-polarised): from 12 s (18 atoms, 4×4×4 k-mesh, light settings) to 48 s (18 atoms, 192 k-points) on 16 vCPUs (Intel Xeon), summing to 5.2 min.", "r²SCAN relaxation, 4 runs (spin-polarised): from 28 s (18 atoms, 144 k-points, 6 steps) to 63 s (36 atoms, 36 k-points, 7 steps) on 16 vCPUs (Intel Xeon), summing to 3.1 min.", "r²SCAN single point with band energies, 3 runs (36 atoms, 72 k-points, spin-polarised): from 31 s (bands at 10 k-points) to 2.0 min (bands at 25 k-points) on 16 vCPUs (Intel Xeon), summing to 4.5 min.", "Together these used 3.6 vCPU-hours."]}}